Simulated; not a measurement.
{"formula": "CsRb2Hg2Br7", "space_group": "I4/mmm", "property": "effective masses", "method": {"name": "r²SCAN+rVV10 without spin–orbit coupling or phonons, as the bare bands' conductivity masses, averaged over each edge's carriers at 300 K", "program": "The DFT code and BoltzTraP2 26.3.1"}, "notes": ["A carrier's mass is the harmonic mean over directions.", "The distance to the next band is the least at one k-point, among the states within 0.1 eV of the edge.", "Spin–orbit coupling on its heavy atoms can change the masses markedly.", "Values are capped at 50 mₑ. A heavier mass is only rough, and the interpolation's noise can make it far too light.", "Coordinates of k are in the reciprocal axes of the conventional cell."], "caution": "Some of these results are doubtful; see the notes after them.", "structure": {"cell": {"a": 5.558, "c": 27.622}, "sites": [["Cs", "2a", 0, 0, 0], ["Rb", "4e", 0, 0, 0.1773], ["Hg", "4e", 0, 0, 0.3976], ["Br", "2b", 0, 0, 0.5], ["Br", "4e", 0, 0, 0.2995], ["Br", "8g", 0, 0.5, 0.0967]], "relaxed_in": "r²SCAN+rVV10", "starting_structure": "a calculated one from the Alexandria database"}, "values": {"electron_mass_mₑ": 0.36, "electron_masses_by_direction_mₑ": {"in the ab plane": 0.28, "along c": 0.81}, "electron_density_of_states_mass_mₑ": 0.37, "effective_density_of_conduction_states_at_300_K_per_cm3": 5.7e+18, "conduction_bottom_at": "Γ", "distance_to_the_next_conduction_band_eV": 1.62, "hole_mass_mₑ": 0.63, "hole_masses_by_direction_mₑ": {"in the ab plane": 0.42, "along c": "over 50"}, "hole_density_of_states_mass_mₑ": 1.8, "effective_density_of_valence_states_at_300_K_per_cm3": 5.8e+19, "valence_top_at": "zone-boundary point k = (0.5, 0.5, 0.5)", "distance_to_the_next_valence_band_eV": 0.0}, "ground_state": {"method": "r²SCAN+rVV10", "program": "dft", "energy_above_hull_meV_per_atom": 24, "magnetic_order": "none"}, "notes_on_the_results": {"notes": ["Holes, whose edge lies at the zone-boundary point k = (0.5, 0.5, 0.5): 0.42 mₑ in the ab plane and 160 along c, with a harmonic mean of 0.63. Their density-of-states mass, with all bands and valleys, is 1.75 mₑ. At the edge's own wavevector, the next band lies 0.01 eV lower. Among the states within 0.1 eV of the edge, that vertical distance falls to zero.", "The gap of these bands, 0.31 eV, is well under HSE06's with spin–orbit coupling, 0.73, so a light band's mass is probably too light.", "The remaining notes are on the crystal's structure and ground state.", "In r²SCAN+rVV10, a gap as narrow as this crystal's is often half the real one, or less."], "on_the_method": {"known_error": "These bands' gap is far from HSE06's, which our tests don't cover, and a light band's mass can then be off by a factor of two or more."}}, "run_times": {"this_property": ["r²SCAN+rVV10 single point with band energies, 6 runs (12 atoms, 64 k-points): from 7 s (bands at 21 k-points) to 48 s (bands at 247 k-points) on 16 vCPUs (Intel Xeon), summing to 2.4 min.", "r²SCAN+rVV10 single point with band energies (12 atoms, 64 k-points, bands at 1 k-point): 17 s on 4 vCPUs (Intel Xeon).", "BoltzTraP2, band interpolation and Boltzmann transport (12 atoms, 4 bands, 536 irreducible k-points): 8 s on 4 vCPUs (AMD EPYC).", "Together these used 40 vCPU-minutes."]}}